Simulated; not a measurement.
{"formula": "Sr6Y2Al4O15", "space_group": "C2", "property": "point defect", "of": {"defect": "Mg on Y's site"}, "method": {"name": "HSE06 supercell at one k-point, with the atoms held where r²SCAN left them after a search in PBEsol, and corrected for its size", "program": "VASP 6.6.1, with our DFT code for the band gap and the permittivities, and pydefect 0.10.1 for the correction", "known_error": "Only two deep acceptors' levels were checked, which were 0.06 and 0.13 eV deeper than measured; it binds localised holes less deeply than our study in r²SCAN, by up to 2 eV in the widest gaps."}, "notes": ["Charges from +3 to −1 were calculated, in a supercell of 81 atoms whose images lie 9.6 Å apart. There, at one k-point, VASP relaxed 13 defect structures with PBEsol, and then, with r²SCAN, the best at each charge that the defect held. A relaxation stops, often at its first step in the second functional, once it is predicted to gain under 4 meV more in the first or 8 meV in the second, and that gain is counted. One that runs out of steps may have up to 50 meV left. The size correction (after Kumagai and Oba) uses a static permittivity of 12 to 21 by axis.", "This Mg has no valence electron left to give once the defect's charge is −1, so at +1 the further holes are on the host's atoms, some of which may have formed a new bond. Only the nearest neighbours are listed, so longer bonds may be left out.", "The remaining notes are on the crystal's structure and ground state.", "The gap in r²SCAN is typically 20 to 30% too narrow, by our tests."], "caution": "Some of these results are doubtful; see the notes after them.", "values": {"host_band_gap_eV": 5.72, "stable_charges": [1, -1], "transition_levels": [{"charges": "+1/-1", "above_valence_band_eV": 0.86, "below_conduction_band_eV": 4.86}]}, "structure": {"cell": {"a": 17.58, "b": 5.733, "c": 7.697, "beta": 90.75}, "sites": [["Sr", "2a", 0, 0, 0], ["Sr", "2b", 0, 0.9351, 0.5], ["Sr", "4c", 0.1591, 0.5644, 0.9671], ["Sr", "4c", 0.1733, 0.5451, 0.5042], ["Y", "4c", 0.157, 0.0404, 0.2463], ["Al", "4c", 0.0131, 0.5004, 0.2267], ["Al", "4c", 0.1907, 0.0521, 0.7561], ["O", "2a", 0, 0.5037, 0], ["O", "4c", 0.0432, 0.2159, 0.272], ["O", "4c", 0.0706, 0.6136, 0.6918], ["O", "4c", 0.0883, 0.7039, 0.2589], ["O", "4c", 0.1371, 0.0324, 0.9481], ["O", "4c", 0.1592, 0.0398, 0.5372], ["O", "4c", 0.2399, 0.3199, 0.7667], ["O", "4c", 0.2393, 0.3293, 0.2269]], "relaxed_in": "r²SCAN", "starting_structure": "a calculated one from the Materials Project"}, "ground_state": {"method": "r²SCAN", "program": "our DFT code", "energy_above_hull_meV_per_atom": 0, "magnetic_order": "none"}, "notes_on_the_results": {"notes": ["VASP then ran HSE06 on three of the defect's structures and on the perfect cell, with the atoms held. Those are the states that were stable in r²SCAN or might become so, and the hybrid hasn't tested any other charge. The valence-band top is the perfect cell's highest level, moved by r²SCAN's step from its k-point to the true top, and the gap of 5.7 eV is HSE06's by our DFT code.", "As the Fermi level rises through the gap, the defect's charge goes from +1 to −1. (+1/−1) lies 0.86 eV above the valence-band top and 4.86 eV below the conduction-band bottom. It takes more than one electron at once (negative U), and there the charge 0 lies 0.16 eV higher.", "Counting from the valence-band top, the study from r²SCAN's energies, in the same gap, has (+1/0) unsettled at 0.19 eV; (0/−1) at 1.31 eV.", "At a charge of −1, it has 6 O at 2.06 to 2.27 Å, where Y had 6 O at 2.21 to 2.32 Å. At a charge of +1, it has 6 O at 2.01 to 2.44 Å, where Y had 6 O at 2.21 to 2.32 Å, and lies 0.4 Å off the site, and one O atom has moved 1.5 Å off its site.", "At a charge of +1, HSE06 leaves a force of 1.0 eV/Å, net of any in the perfect cell, on an atom, so that state might gain up to some tenths of an eV by relaxing. The study in r²SCAN traps a hole 1.31 eV from the valence-band top, at a charge of 0. Methods can differ by half an eV or more on such a carrier, even on one structure.", "HSE06 often makes so wide a gap too narrow, by a few tenths of an eV or, in the widest, by over 2 eV, so levels may lie further from one edge or both than is given, and one just inside the true gap may be missed."]}, "run_times": {"this_property": ["Our DFT code, r²SCAN single point (27 atoms, 24 k-points): 18 s on 4 vCPUs (Intel Xeon).", "Our DFT code, HSE06 single point with band energies (27 atoms, 15 k-points, bands at 3 k-points): 6.9 min on 16 vCPUs (Intel Xeon).", "Our DFT code, r²SCAN single point with band energies (27 atoms, 50 k-points, bands at 4 k-points): 35 s on 16 vCPUs (Intel Xeon).", "Our DFT code, r²SCAN DFPT Γ-point phonons, permittivity and Born charges with their ground state (27 atoms, 24 k-points, 48-point k-mesh for the field's response in a reduced basis): 33 min on 16 vCPUs (Intel Xeon).", "pydefect, finite-size charge corrections, 25 runs: 2 to 5 s each on 4 vCPUs, summing to 65 s.", "Its runs, timed or not, include those on the perfect crystal, and the semilocal search for the defect's structures."]}}